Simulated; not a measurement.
{"series": "Ions by the loss of Br from MoCl₄₋ₙBrₙ, in the gas", "what_changes": "the number of Cl ligands that Br replaces, n", "about": "These values are gathered from the members' own records, and the series may have further members that aren't given here. A pair of members is compared in the methods that have both. The methods disagree on it if two put it in opposite orders, each by more than any stated margin, and it's otherwise too close to tell if one is within that margin. Signs are counted likewise. A percentage is null where the mean size is within the margin. Agreement between methods doesn't show that they're right.", "quantities": [{"quantity": "the threshold at 0 K of dissociative attachment, with the electron on what is lost, in eV", "methods_and_checks": ["A threshold is the least energy that an electron has to bring for the parts at rest, with no barrier or resonance calculated, and a negative one means that the step gives out energy. Single points in PySCF, in a triple-zeta basis with diffuse functions (quadruple zeta for CCSD(T)), on ωB97X-D3(BJ) structures, with a shared spin–orbit shift and, unless the value is vertical, zero-point energy. A member may never have been made. Each ion has the lowest form that any start reached. Other isomers weren't searched for, and may lie lower. Thresholds of attachment aren't checked against measurements."], "members": [{"member": "e⁻ + MoCl3Br → MoCl3 + Br⁻", "ωB97M-V": -0.62, "PBE0-D3(BJ)": -0.42, "r²SCAN-D4": -0.24, "B2GP-PLYP-D3(BJ)": -0.28, "CCSD(T)": -0.52}, {"member": "e⁻ + MoCl2Br2 → MoCl2Br + Br⁻", "ωB97M-V": -0.6, "PBE0-D3(BJ)": -0.4, "r²SCAN-D4": -0.23, "B2GP-PLYP-D3(BJ)": -0.24, "CCSD(T)": -0.49}, {"member": "e⁻ + MoClBr3 → MoClBr2 + Br⁻", "ωB97M-V": -0.59, "PBE0-D3(BJ)": -0.38, "r²SCAN-D4": -0.21, "B2GP-PLYP-D3(BJ)": -0.2, "CCSD(T)": -0.47}, {"member": "e⁻ + MoBr4 → MoBr3 + Br⁻", "ωB97M-V": -0.58, "PBE0-D3(BJ)": -0.37, "r²SCAN-D4": -0.2, "B2GP-PLYP-D3(BJ)": -0.17, "CCSD(T)": -0.45}], "agreement": {"margin": 0.05, "all methods": {"on_each_member's_sign": {"agree": 4, "disagree": 0}, "on_each_pair's_order": {"agree": 0, "disagree": 0, "too_close_to_tell": 6}}, "PBE0-D3(BJ) against ωB97M-V": {"on_each_member's_sign": {"agree": 4, "disagree": 0}, "on_each_pair's_order": {"agree": 0, "disagree": 0, "too_close_to_tell": 6}, "mean_difference": 0.205, "mean_absolute_difference_as_percent_of_the_mean_size": 34.3, "mean_absolute_difference_in_changes_between_members_as_percent_of_their_mean_size": null}, "r²SCAN-D4 against ωB97M-V": {"on_each_member's_sign": {"agree": 4, "disagree": 0}, "on_each_pair's_order": {"agree": 0, "disagree": 0, "too_close_to_tell": 6}, "mean_difference": 0.378, "mean_absolute_difference_as_percent_of_the_mean_size": 63.2, "mean_absolute_difference_in_changes_between_members_as_percent_of_their_mean_size": null}, "B2GP-PLYP-D3(BJ) against ωB97M-V": {"on_each_member's_sign": {"agree": 4, "disagree": 0}, "on_each_pair's_order": {"agree": 0, "disagree": 0, "too_close_to_tell": 6}, "mean_difference": 0.375, "mean_absolute_difference_as_percent_of_the_mean_size": 62.8, "mean_absolute_difference_in_changes_between_members_as_percent_of_their_mean_size": null}, "CCSD(T) against ωB97M-V": {"on_each_member's_sign": {"agree": 4, "disagree": 0}, "on_each_pair's_order": {"agree": 0, "disagree": 0, "too_close_to_tell": 6}, "mean_difference": 0.115, "mean_absolute_difference_as_percent_of_the_mean_size": 19.2, "mean_absolute_difference_in_changes_between_members_as_percent_of_their_mean_size": null}}}, {"quantity": "the threshold at 0 K of dissociative ionisation, in eV", "methods_and_checks": ["A threshold is the least energy that an electron has to bring for the parts at rest, with no barrier or resonance calculated, and a negative one means that the step gives out energy. Single points in PySCF, in a triple-zeta basis with diffuse functions (quadruple zeta for CCSD(T)), on ωB97X-D3(BJ) structures, with a shared spin–orbit shift and, unless the value is vertical, zero-point energy. A member may never have been made. Each ion has the lowest form that any start reached. Other isomers weren't searched for, and may lie lower. The check that follows covers only the members that are marked as within it. On 16 measured thresholds of dissociative ionisation (of halomethanes, three hydrides and three carbonyls), ωB97M-V is off by a mean of 0.25 eV (2.1%), which passes the limit of 3% that was set beforehand, as do its trends."], "members": [{"member": "e⁻ + MoCl3Br → MoCl3⁺ + Br + 2 e⁻", "ωB97M-V": 11.72, "PBE0-D3(BJ)": 11.82, "r²SCAN-D4": 11.85, "B2GP-PLYP-D3(BJ)": 11.82, "CCSD(T)": 11.72}, {"member": "e⁻ + MoCl2Br2 → MoCl2Br⁺ + Br + 2 e⁻", "ωB97M-V": 11.63, "PBE0-D3(BJ)": 11.72, "r²SCAN-D4": 11.75, "B2GP-PLYP-D3(BJ)": 11.71, "CCSD(T)": 11.62}, {"member": "e⁻ + MoClBr3 → MoClBr2⁺ + Br + 2 e⁻", "ωB97M-V": 11.55, "PBE0-D3(BJ)": 11.62, "r²SCAN-D4": 11.65, "B2GP-PLYP-D3(BJ)": 11.61, "CCSD(T)": 11.53}, {"member": "e⁻ + MoBr4 → MoBr3⁺ + Br + 2 e⁻", "ωB97M-V": 11.48, "PBE0-D3(BJ)": 11.53, "r²SCAN-D4": 11.56, "B2GP-PLYP-D3(BJ)": 11.51, "CCSD(T)": 11.45}], "agreement": {"margin": 0.05, "all methods": {"on_each_member's_sign": {"agree": 4, "disagree": 0}, "on_each_pair's_order": {"agree": 6, "disagree": 0}}, "PBE0-D3(BJ) against ωB97M-V": {"on_each_member's_sign": {"agree": 4, "disagree": 0}, "on_each_pair's_order": {"agree": 6, "disagree": 0}, "mean_difference": 0.0775, "mean_absolute_difference_as_percent_of_the_mean_size": 0.7, "mean_absolute_difference_in_changes_between_members_as_percent_of_their_mean_size": 21.3}, "r²SCAN-D4 against ωB97M-V": {"on_each_member's_sign": {"agree": 4, "disagree": 0}, "on_each_pair's_order": {"agree": 6, "disagree": 0}, "mean_difference": 0.107, "mean_absolute_difference_as_percent_of_the_mean_size": 0.9, "mean_absolute_difference_in_changes_between_members_as_percent_of_their_mean_size": 21.2}, "B2GP-PLYP-D3(BJ) against ωB97M-V": {"on_each_member's_sign": {"agree": 4, "disagree": 0}, "on_each_pair's_order": {"agree": 6, "disagree": 0}, "mean_difference": 0.0675, "mean_absolute_difference_as_percent_of_the_mean_size": 0.6, "mean_absolute_difference_in_changes_between_members_as_percent_of_their_mean_size": 28.8}, "CCSD(T) against ωB97M-V": {"on_each_member's_sign": {"agree": 4, "disagree": 0}, "on_each_pair's_order": {"agree": 6, "disagree": 0}, "mean_difference": -0.015, "mean_absolute_difference_as_percent_of_the_mean_size": 0.1, "mean_absolute_difference_in_changes_between_members_as_percent_of_their_mean_size": 12.5}}}, {"quantity": "the threshold at 0 K of dissociative attachment, with the electron on what remains, in eV", "methods_and_checks": ["A threshold is the least energy that an electron has to bring for the parts at rest, with no barrier or resonance calculated, and a negative one means that the step gives out energy. Single points in PySCF, in a triple-zeta basis with diffuse functions (quadruple zeta for CCSD(T)), on ωB97X-D3(BJ) structures, with a shared spin–orbit shift and, unless the value is vertical, zero-point energy. A member may never have been made. Each ion has the lowest form that any start reached. Other isomers weren't searched for, and may lie lower. Thresholds of attachment aren't checked against measurements."], "members": [{"member": "e⁻ + MoCl3Br → MoCl3⁻ + Br", "note": "CCSD(T) is unsure, since its triples move it by 0.61 eV for this value.", "ωB97M-V": 0.1, "PBE0-D3(BJ)": 0.45, "r²SCAN-D4": 0.77, "B2GP-PLYP-D3(BJ)": 0.56, "CCSD(T)": 0.26}, {"member": "e⁻ + MoCl2Br2 → MoCl2Br⁻ + Br", "note": "CCSD(T) is unsure, since its triples move it by 0.63 eV for this value.", "ωB97M-V": 0.01, "PBE0-D3(BJ)": 0.38, "r²SCAN-D4": 0.71, "B2GP-PLYP-D3(BJ)": 0.53, "CCSD(T)": 0.19}, {"member": "e⁻ + MoClBr3 → MoClBr2⁻ + Br", "note": "CCSD(T) is unsure, since its triples move it by 0.64 eV for this value.", "ωB97M-V": -0.06, "PBE0-D3(BJ)": 0.33, "r²SCAN-D4": 0.66, "B2GP-PLYP-D3(BJ)": 0.51, "CCSD(T)": 0.14}, {"member": "e⁻ + MoBr4 → MoBr3⁻ + Br", "note": "CCSD(T) is unsure, since its triples move it by 0.67 eV for this value.", "ωB97M-V": -0.14, "PBE0-D3(BJ)": 0.26, "r²SCAN-D4": 0.59, "B2GP-PLYP-D3(BJ)": 0.48, "CCSD(T)": 0.07}], "agreement": {"margin": 0.05, "all methods": {"on_each_member's_sign": {"agree": 1, "disagree": 2, "too_close_to_tell": 1}, "on_each_pair's_order": {"agree": 1, "disagree": 0, "too_close_to_tell": 5}}, "PBE0-D3(BJ) against ωB97M-V": {"on_each_member's_sign": {"agree": 1, "disagree": 2, "too_close_to_tell": 1}, "on_each_pair's_order": {"agree": 5, "disagree": 0, "too_close_to_tell": 1}, "mean_difference": 0.378, "mean_absolute_difference_as_percent_of_the_mean_size": 487.1, "mean_absolute_difference_in_changes_between_members_as_percent_of_their_mean_size": 21.5}, "r²SCAN-D4 against ωB97M-V": {"on_each_member's_sign": {"agree": 1, "disagree": 2, "too_close_to_tell": 1}, "on_each_pair's_order": {"agree": 5, "disagree": 0, "too_close_to_tell": 1}, "mean_difference": 0.705, "mean_absolute_difference_as_percent_of_the_mean_size": 909.7, "mean_absolute_difference_in_changes_between_members_as_percent_of_their_mean_size": 25.3}, "B2GP-PLYP-D3(BJ) against ωB97M-V": {"on_each_member's_sign": {"agree": 1, "disagree": 2, "too_close_to_tell": 1}, "on_each_pair's_order": {"agree": 1, "disagree": 0, "too_close_to_tell": 5}, "mean_difference": 0.542, "mean_absolute_difference_as_percent_of_the_mean_size": 700.0, "mean_absolute_difference_in_changes_between_members_as_percent_of_their_mean_size": 67.1}, "CCSD(T) against ωB97M-V": {"on_each_member's_sign": {"agree": 1, "disagree": 2, "too_close_to_tell": 1}, "on_each_pair's_order": {"agree": 5, "disagree": 0, "too_close_to_tell": 1}, "mean_difference": 0.188, "mean_absolute_difference_as_percent_of_the_mean_size": 241.9, "mean_absolute_difference_in_changes_between_members_as_percent_of_their_mean_size": 21.5}}}]}